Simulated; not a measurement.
{"formula": "C15H10Br2N2O2", "space_group": "P-1", "property": "relaxed structure and formation energy", "method": {"name": "r²SCAN+rVV10", "program": "dft", "known_error": "On molecular and organic crystals with hydrogen in our tests, none with a Hubbard U, it put 14 formation energies 0.1 eV per atom below their measured enthalpies, and made volumes 5% too small, on average. Its competing phases and elements may have used any of our builds. Put on one zero, their energies agreed within 0.13 meV per atom in nine of ten, but about one magnetic run in fifty ended in another state."}, "notes": ["The hull is built from a list of measured and predicted phases of these elements, in the same method. Most of those were relaxed by a learned potential and then loosely by DFT, which in a few left the potential's cell as it was.", "The formation energy leaves out zero-point energy, which matters with so much hydrogen.", "The cohesive energy is relative to free atoms, and not to free molecules.", "An organic compound can lie far above the hull and still keep, since its bonds change only over high barriers.", "The groups are judged by their atoms' distances, and leave out bonds to metals.", "A label such as C1 counts that element's sites, in the structure's order.", "The formation energy is relative to graphite, H₂ molecules, O₂ molecules, N₂ molecules and solid Br₂.", "Our list of phases has no other structure of this formula, so none was compared.", "In a crystal of molecules, the gap in r²SCAN+rVV10 was typically 35 to 45% narrower than by G₀W₀ in our tests."], "structure": {"cell": {"a": 6.919, "b": 9.922, "c": 10.601, "alpha": 83.06, "beta": 77.84, "gamma": 78.03}, "sites": [["C", "2i", 0.0509, 0.3393, 0.1589], ["C", "2i", 0.1609, 0.596, 0.7847], ["C", "2i", 0.1447, 0.1809, 0.0114], ["C", "2i", 0.1622, 0.1793, 0.7754], ["C", "2i", 0.1705, 0.1142, 0.1281], ["C", "2i", 0.195, 0.1136, 0.8962], ["C", "2i", 0.2158, 0.1005, 0.6714], ["C", "2i", 0.2092, 0.4209, 0.1644], ["C", "2i", 0.2537, 0.9725, 0.1426], ["C", "2i", 0.2808, 0.9696, 0.9046], ["C", "2i", 0.2826, 0.9006, 0.262], ["C", "2i", 0.3035, 0.9598, 0.6867], ["C", "2i", 0.3102, 0.8987, 0.0287], ["C", "2i", 0.365, 0.7626, 0.2616], ["C", "2i", 0.418, 0.697, 0.1457], ["H", "2i", 0.0943, 0.2878, 0.7664], ["H", "2i", 0.1725, 0.5838, 0.6823], ["H", "2i", 0.181, 0.519, 0.1065], ["H", "2i", 0.1966, 0.494, 0.835], ["H", "2i", 0.2017, 0.4412, 0.2646], ["H", "2i", 0.2656, 0.6603, 0.796], ["H", "2i", 0.2402, 0.9539, 0.3498], ["H", "2i", 0.3467, 0.8978, 0.6039], ["H", "2i", 0.3586, 0.3629, 0.1266], ["H", "2i", 0.4841, 0.5878, 0.1461], ["O", "2i", 0.0616, 0.3159, 0.0231], ["O", "2i", 0.1017, 0.2013, 0.2236], ["N", "2i", 0.3348, 0.8972, 0.7994], ["N", "2i", 0.3903, 0.7631, 0.0336], ["Br", "2i", 0.1679, 0.1754, 0.5058], ["Br", "2i", 0.4114, 0.6562, 0.4168]], "relaxed_in": "r²SCAN+rVV10", "before_relaxation": {"source": "a measured one from the Crystallography Open Database", "space_group": "P-1", "cell": {"a": 6.95, "b": 10.252, "c": 10.649, "alpha": 82.56, "beta": 78.4, "gamma": 75.66}, "sites": [["C", "2i", 0.0623, 0.3366, 0.1558], ["C", "2i", 0.1525, 0.6015, 0.7932], ["C", "2i", 0.1538, 0.1793, 0.0113], ["C", "2i", 0.1667, 0.1769, 0.776], ["C", "2i", 0.1783, 0.1141, 0.1264], ["C", "2i", 0.1966, 0.1121, 0.8968], ["C", "2i", 0.2122, 0.0985, 0.6752], ["C", "2i", 0.2128, 0.4157, 0.165], ["C", "2i", 0.2551, 0.9736, 0.1443], ["C", "2i", 0.2747, 0.9703, 0.9089], ["C", "2i", 0.2849, 0.9033, 0.2634], ["C", "2i", 0.2917, 0.959, 0.6936], ["C", "2i", 0.302, 0.9011, 0.0327], ["C", "2i", 0.3619, 0.7671, 0.2657], ["C", "2i", 0.4049, 0.7011, 0.1524], ["H", "2i", 0.1178, 0.2699, 0.765], ["H", "2i", 0.1689, 0.5946, 0.7024], ["H", "2i", 0.1862, 0.5003, 0.1139], ["H", "2i", 0.1901, 0.513, 0.8359], ["H", "2i", 0.2024, 0.4322, 0.2531], ["H", "2i", 0.237, 0.6569, 0.8084], ["H", "2i", 0.2534, 0.9479, 0.3382], ["H", "2i", 0.3247, 0.9084, 0.6227], ["H", "2i", 0.3464, 0.3652, 0.134], ["H", "2i", 0.4548, 0.6079, 0.1572], ["O", "2i", 0.0795, 0.3151, 0.0199], ["O", "2i", 0.1189, 0.2023, 0.221], ["N", "2i", 0.3218, 0.8966, 0.8061], ["N", "2i", 0.3778, 0.7649, 0.0396], ["Br", "2i", 0.1714, 0.1724, 0.5082], ["Br", "2i", 0.4119, 0.6628, 0.4201]]}}, "values": {"formation_energy_eV_per_atom": -0.082, "energy_above_hull_meV_per_atom": 321, "cohesive_energy_eV_per_atom": 5.15, "band_gap_eV": 2.1, "gap_is_direct": true, "least_direct_gap_eV": 2.1, "density_g_per_cm3": 1.96, "volume_Å3_per_atom": 11.19, "magnetic_order": "none", "covalent_groups_of_non_metals_per_formula_unit": {"C15H10Br2N2O2": 1}, "dimensions_of_bonding": 0, "is_polar": false, "nearest_neighbours_Å": {"C–H": 1.08, "C–N": 1.32, "C–O": 1.35, "C–C": 1.36, "C–Br": 1.89}, "neighbours": {"C1": "2 O at 1.46 and 1.47 Å and 2 C at 1.50 Å", "C2 and C8": "3 H at 1.09 Å and 1 C at 1.50 Å", "C3 and C5": "1 O at 1.35 to 1.36 Å and 2 C at 1.36 to 1.41 Å", "C4 and C11": "1 H at 1.08 Å and 2 C at 1.37 to 1.41 Å (C–C–C 117 to 118°)", "C6 and C9": "3 C at 1.41 to 1.43 Å", "C7 and C14": "2 C at 1.37 to 1.41 Å (120 to 121° apart) and 1 Br at 1.89 Å", "C10 and C13": "1 N at 1.34 Å and 2 C at 1.43 to 1.45 Å", "C12 and C15": "1 H at 1.08 to 1.09 Å, 1 N at 1.32 Å and 1 C at 1.40 to 1.41 Å (N–C–C 122 to 123°)", "H1, H2, H3, H4, H5, H6, H7, H8, H9 and H10": "1 C at 1.08 to 1.09 Å", "O1 and O2": "2 C at 1.35 to 1.47 Å (106° apart)", "N1 and N2": "2 C at 1.32 to 1.34 Å (119° apart)", "Br1 and Br2": "1 C at 1.89 Å"}, "lowest_mixture_of_other_formulas": [{"formula": "C", "share_of_atoms": 0.468}, {"formula": "NH4Br", "space_group": "P-43m", "share_of_atoms": 0.387, "formation_energy_eV_per_atom": -0.6, "structure_is_from": "the Materials Project"}, {"formula": "H2O", "space_group": "R-3", "share_of_atoms": 0.097, "formation_energy_eV_per_atom": -1.067, "structure_is_from": "the Materials Project"}, {"formula": "CO2", "space_group": "Pa-3", "share_of_atoms": 0.048, "formation_energy_eV_per_atom": -1.384, "structure_is_from": "the Materials Project"}], "energy_above_that_mixture_meV_per_atom": 321}, "measured": ["Measured at 150 K: a = 6.950 Å, b = 10.252 Å, c = 10.649 Å, α = 82.56°, β = 78.40° and γ = 75.66° (Ritter et al., Dalton transactions, 2015; COD 1518967). The relaxed volume is 3.3% smaller. In the measured cell, the relaxed fractional coordinates put every atom but H within 0.13 Å of its measured place, and every H within 0.28 Å. A measured place of H is often rough, above all where it was found with X-rays, which hardly see H and put it too near the atom that it is bonded to."], "notes_on_the_results": {"notes": ["DFT reaches this structure both by itself and after a learned potential has taken the relaxation's first steps. No distortion of lower symmetry was looked for, except any that an order of spins or orbitals brings, so the crystal may be unstable against one.", "The strongest bonds, judged by their lengths, form separate C₁₅H₁₀O₂N₂Br₂ groups, and the shortest contact between those is H–H at 2.23 Å. Between atoms other than H it is O–Br at 3.09 Å.", "No moments survive from a start with parallel spins.", "The band gap is direct, at a point near k = (−0.05, 0.44, 0.25). The valence bands are as high at the zone-boundary point k = (0, 0.5, 0.5), to within 0.01 eV. The conduction bands are as low at a point near k = (0.19, 0.03, −0.17), to within 0.01 eV. Here k is in the reciprocal axes of the conventional cell."]}, "run_times": {"relaxation_and_ground_state": ["The learned potential PET-MAD, first guess at the structure, which DFT may not use (62 atoms): 51 s on 4 vCPUs (AMD EPYC).", "r²SCAN+rVV10 single point, 2 runs (62 atoms, spin-polarised): 10 s (12 k-points) and 14 s (18 k-points) on 16 vCPUs (AMD EPYC).", "r²SCAN+rVV10 relaxation, 5 runs (62 atoms): from 17 s (18 k-points, 2 steps) to 36 s (12 k-points, 14 steps) on 16 vCPUs, summing to 2.1 min.", "r²SCAN+rVV10 single point with band energies, 2 runs (62 atoms, 18 k-points): 19 s (bands at 47 k-points) and 29 s (bands at 81 k-points) on 16 vCPUs (AMD EPYC).", "Together these used 56 vCPU-minutes."]}}